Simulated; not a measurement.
{"formula": "IrAsSe", "space_group": "Pca2_1", "property": "Bader charges", "method": {"name": "r²SCAN, with Bader's analysis of the density", "program": "our DFT code", "known_error": "In our tests on over 100 crystals, our DFT code's and VASP's mean charges of an element differed by 0.01 e in the median, and by about 0.3 e at most, in perchlorates, where our DFT code's match a calculation with all the electrons."}, "notes": ["A Bader charge is not an oxidation state: in a salt it's usually smaller, and in an alloy it also counts how the atoms share the space.", "Our own script averages the atoms' charges, and gives any maximum of the density on a bond between two like atoms of a non-metal or metalloid to those atoms.", "The values leave out spin–orbit coupling.", "The remaining notes are on the crystal's structure and ground state.", "The gap in r²SCAN is typically 20 to 30% too narrow, by our tests."], "structure": {"cell": {"a": 5.971, "b": 5.987, "c": 5.964}, "sites": [["Ir", "4a", 0.006, 0.2434, 0], ["As", "4a", 0.12, 0.1269, 0.3774], ["Se", "4a", 0.1161, 0.6353, 0.113]], "relaxed_in": "r²SCAN", "starting_structure": "a calculated one from the Open Quantum Materials Database"}, "values": {"mean_charges_e": {"Ir": -0.04, "As": 0.29, "Se": -0.25}, "mean_basin_volumes_Å3": {"Ir": 18.1, "As": 16.3, "Se": 19.0}}, "ground_state": {"method": "r²SCAN", "program": "our DFT code", "energy_above_hull_meV_per_atom": 0, "magnetic_order": "none"}, "run_times": {"this_property": ["Our DFT code, r²SCAN single point with Bader charges (12 atoms, 200 k-points): 43 s on 4 vCPUs (AMD EPYC)."]}}